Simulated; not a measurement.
{"formula": "HfNCl", "space_group": "R-3m", "property": "Seebeck coefficient against doping and temperature", "of": {"carriers": "electrons"}, "method": {"name": "Boltzmann equation at a constant relaxation time, on r²SCAN's bands with spin–orbit coupling and without rVV10", "program": "The DFT code and BoltzTraP2 26.3.1", "known_error": "In our only tests with gaps over 1 eV in r²SCAN, on three oxides and TiCoSb, whose gaps reach 2.2 eV, it fell short of all 14 measured coefficients, typically by a third. Our checks add no k-points between the lines that a note describes, so a value can occasionally be off by several times what they show, above all where many bands cross near an edge, as in a supercell."}, "notes": ["Each mass is that of one parabolic band with as many electrons and the same conductivity or Seebeck coefficient.", "While one sign of carrier conducts, the coefficient depends on how the relaxation time changes with energy, and not on its length. The second set of values has scattering in proportion to the density of states, which in doped crystals missed measurements by more, nearly always falling short, and sometimes had the wrong sign.", "The highest power factor is sought among the dopings of 10¹⁷ to 10²¹ per cm³ that give the coefficient the carriers' own sign, and leave the Fermi level within 0.5 eV of the gap.", "Doping only moves the Fermi level in the static crystal's bands, which is crude at 10²¹ per cm³. Phonon drag and polarons are left out, and whether the crystal can be so doped or so heated isn't calculated.", "The remaining notes are on the crystal's structure and ground state.", "The gap in r²SCAN+rVV10 is typically 20 to 30% too narrow, by our tests."], "caution": "Some of these results are doubtful; see the notes after them.", "values": {"net_doping_per_cm3": [1e+18, 1e+19, 1e+20, 1e+21], "seebeck_coefficient_microvolt_per_K": {"300 K": [-598, -399, -202, -39], "600 K": [-657, -459, -260, -75], "900 K": [-692, -493, -295, -102]}, "seebeck_coefficient_with_scattering_by_density_of_states_microvolt_per_K": {"300 K": [-598, -399, -201, -38], "600 K": [-656, -458, -260, -73], "900 K": [-690, -492, -293, -99]}, "seebeck_coefficient_by_axis_microvolt_per_K": {"a": {"300 K": [-598, -399, -202, -39], "600 K": [-657, -459, -261, -75], "900 K": [-692, -494, -295, -102]}, "c": {"300 K": [-587, -388, -190, -22], "600 K": [-637, -439, -240, -46], "900 K": [-664, -466, -266, -66]}}, "conductivity_over_relaxation_time_1e18_per_ohm_m_s": {"300 K": [0.032, 0.32, 3.2, 32], "600 K": [0.032, 0.32, 3.2, 31], "900 K": [0.032, 0.32, 3.2, 31]}, "conductivity_over_relaxation_time_by_axis_1e18_per_ohm_m_s": {"a": {"300 K": [0.048, 0.48, 4.8, 47], "600 K": [0.047, 0.47, 4.7, 47], "900 K": [0.047, 0.47, 4.7, 47]}, "c": {"300 K": [0.00035, 0.0034, 0.034, 0.24], "600 K": [0.00031, 0.0031, 0.03, 0.22], "900 K": [0.00027, 0.0027, 0.027, 0.2]}}, "fermi_level_above_the_conduction_band_bottom_eV": {"300 K": [-0.13, -0.07, 0.0, 0.18], "600 K": [-0.29, -0.17, -0.04, 0.18], "900 K": [-0.47, -0.29, -0.1, 0.18]}, "conductivity_mass_in_electron_masses": {"300 K": [0.89, 0.89, 0.89, 0.89], "600 K": [0.89, 0.89, 0.89, 0.89], "900 K": [0.89, 0.89, 0.89, 0.9]}, "seebeck_mass_in_electron_masses": {"300 K": [2.2, 2.2, 2.1, 1.3], "600 K": [1.8, 1.8, 1.7, 1.3], "900 K": [1.6, 1.5, 1.5, 1.2]}, "highest_power_factor_over_relaxation_time_1e10_W_per_m_K2_s": {"300 K": 13, "600 K": 27, "900 K": 39}, "doping_at_that_power_factor_per_cm3": {"300 K": 2e+20, "600 K": 3e+20, "900 K": 4e+20}, "seebeck_coefficient_at_that_power_factor_microvolt_per_K": {"300 K": -166, "600 K": -166, "900 K": -167}, "gap_of_these_bands_eV": 2.48}, "structure": {"cell": {"a": 3.565, "c": 27.67}, "sites": [["Hf", "6c", 0, 0, 0.1196], ["N", "6c", 0, 0, 0.1976], ["Cl", "6c", 0, 0, 0.3878]], "relaxed_in": "r²SCAN+rVV10", "starting_structure": "a calculated one from the Materials Project"}, "ground_state": {"method": "r²SCAN+rVV10", "program": "dft", "energy_above_hull_meV_per_atom": 0, "magnetic_order": "none"}, "notes_on_the_results": {"notes": ["The bands have a gap of 2.48 eV, against a gap of 2.49 eV without spin–orbit coupling.", "Within 0.3 eV of their bottom, the conduction bands have minima at a point near k = (0.33, 0.32, 0.21) (2 valleys). Here k is in the reciprocal axes of the conventional cell. Valleys with a barrier of under 15 meV between them count as one. Where two bands cross, the interpolation can make the crossing look like a valley.", "The sums count the calculated bands' states within 1.2 eV of the band edges, with BoltzTraP2's limit on the Fermi function's argument (fd._FD_XMAX) set to 60. For the second set, our script finds the mean squared velocity at each energy in bins of 0.005 meV, on up to eight randomly shifted k-meshes.", "BoltzTraP2 interpolated the bands from 306 k-points that symmetry leaves distinct, and misses further points near the edges by about 1 meV. The crystal's lattice planes lie up to 9.2 Å apart, so each k-point near a band edge was put on a line of 12 across the zone, at right angles to those planes. As a check, the sums were repeated with lines of half as many, and with a Fourier series that is smoother from one line to the next, each time with other random shifts. That changes the given tables of Seebeck coefficients and conductivities by 1% or less, with a coefficient's size taken as at least 86 μV/K and at most 500.", "The values without an axis are for grains of all orientations side by side. It can conduct under 5% as well along c as it does at best, so the coefficient there is of little use."]}, "run_times": {"this_property": ["r²SCAN single point, 2 runs (6 atoms): 6 s (100 k-points) and 10 s (432 k-points) on 4 vCPUs (AMD EPYC).", "r²SCAN single point with band energies, 2 runs (6 atoms, 100 k-points): 7 s (bands at 12 k-points) and 10 s (bands at 89 k-points) on 4 vCPUs (AMD EPYC).", "r²SCAN+SOC single point with band energies, 2 runs (6 atoms, 100 k-points): 7 s (bands at 95 k-points) and 9 s (bands at 49 k-points) on 16 vCPUs.", "r²SCAN+SOC single point with band energies (6 atoms, 100 k-points, bands at 7 k-points): 13 s on 4 vCPUs (Intel Xeon).", "r²SCAN+SOC single point with band energies (6 atoms, 100 k-points, bands at 201 k-points): 2.2 min on 4 vCPUs (Intel Xeon).", "BoltzTraP2, band interpolation and Boltzmann transport, 3 runs (6 atoms, 3 bands): from 6 s to 10 s (both of those: 306 irreducible k-points) on 4 vCPUs (AMD EPYC), summing to 25 s.", "BoltzTraP2, band interpolation and search for valleys (6 atoms, 3 bands, 111 irreducible k-points): 3 s on 4 vCPUs (AMD EPYC).", "Together these used 18 vCPU-minutes."]}}